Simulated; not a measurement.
{"material": "amorphous Ti₀.₈Hf₀.₂O₁.₂₂N₀.₅₂ on GaN", "family": "amorphous insulators on GaN and silicon carbide", "design": {"channel": "GaN", "host": "Ti", "guest": "Hf", "share": 0.2, "nitrogen": 0.3}, "what": "one periodic stack of amorphous Ti₀.₈Hf₀.₂O₁.₂₂N₀.₅₂ and GaN(0001), with two interfaces", "formula": "Ga120Hf8Ti33H18N144O55", "method": "Quenched from the melt with the learned potential PET-MAD, and partly relaxed in r²SCAN with the channel's inner planes held. The barriers use this stack's line-up, HSE06 edges for the channel, and dielectric-dependent PBE0 edges for the vibrating glass. The channel is two mirrored halves, whose backs are capped with hydrogen and face each other across a gap.", "check_against_measurements": {"summary": "Barriers for holes were compared with 18 photoemission values from three groups, mostly of simple oxides on GaN. A change of insulator within one group's values was 0.63 eV off, against 1.03 eV for predicting no change, but among the metal oxides alone it was hardly better than predicting no change. Barriers for electrons failed the same check (1.6 eV off, no better than no change), and oxynitrides, the interface's own dipole and the other properties are unchecked.", "properties": {"barrier for holes": {"bar": "missed, with an error in a change of 0.63 eV, where 0.5 was allowed and predicting no change gives 1.03", "least_change_taken_as_resolved": "0.65 eV"}}, "failed": {"barrier for electrons": "an error in a change of 1.63 eV, against a bar of 0.50 and 1.60 for predicting no change"}}, "known_limit": "Against 12 measured cases on GaN and SiC, ten of this method's conduction edges were within about 0.8 eV, as often high as low. MgO's was about 3 eV too low, and that of an oxide of Al and Ti 1.5 eV too high. So a change in the barrier for electrons between insulators was no better than predicting none.", "caveats": ["By our own rule, a cell is partly crystallised if its cations' strongest Bragg peak is over half a perfect crystal's. Glassy ones have 0.15 to 0.4 of it, and some lie between.", "The hybrid's gaps of these glasses can miss those of real films by about 2 eV either way. Silica's is 9.9 eV against a measured 8.9 (Afanas'ev and Stesmans, 2000), and MgO's barriers on GaN are 2.3 eV for holes and 0.1 for electrons, against a measured 1.2 and 2.8 (Supardan and colleagues, 2019)."], "against_photoemission": "This very pair wasn't compared. In the check's TiO₂ on GaN, the insulator's conduction edge over the channel's valence edge is 0.53 eV above one group's measured value, and the barrier for holes is 0.34 eV above one group's measured value. Nitrogen moves the valence edge, and this design may miss by another amount.", "quench_ps": 13.8, "partly_crystallised": false, "strongest_bragg_peak_of_the_cations": 0.292, "barriers_ev": {"electrons": 0.031, "holes": 0.191}, "r2scan_gap_at_one_k_point_ev": 1.939, "largest_force_left_ev_angstrom": 0.548, "structure_from_learned_potential": {"lattice_angstrom": [[9.567, 5.524, 0.0], [-9.567, 5.524, 0.0], [0.0, 0.0, 44.091]], "sites_fractional": [["Ga", 0.0033, 0.4987, 0.6339], ["Ga", 0.1688, 0.8342, 0.6349], ["Ga", 0.993, 0.9894, 0.6368], ["Ga", 0.1649, 0.3285, 0.6357], ["Ga", 0.3327, 0.6629, 0.6337], ["Ga", 0.3351, 0.1615, 0.6386], ["Ga", 0.4959, 0.494, 0.6389], ["Ga", 0.665, 0.8311, 0.6358], ["Ga", 0.4976, 0.9936, 0.6346], ["Ga", 0.6653, 0.3298, 0.6366], ["Ga", 0.8335, 0.6593, 0.6355], ["Ga", 0.8369, 0.1606, 0.6375], ["N", 0.1685, 0.6669, 0.6209], ["N", 0.3355, 0.0006, 0.6203], ["N", 0.1652, 0.1589, 0.6239], ["N", 0.3335, 0.4943, 0.6215], ["N", 0.4989, 0.8288, 0.6201], ["N", 0.4993, 0.3313, 0.6231], ["N", 0.6639, 0.6601, 0.624], ["N", 0.8312, 0.9957, 0.6206], ["N", 0.6687, 0.1637, 0.6238], ["N", 0.8314, 0.493, 0.6209], ["N", 0.9972, 0.8262, 0.6204], ["N", 0.9988, 0.3283, 0.6213], ["Ga", 0.1671, 0.6673, 0.5768], ["Ga", 0.3335, 0.0006, 0.577], ["Ga", 0.1667, 0.1649, 0.5785], ["Ga", 0.3338, 0.499, 0.5773], ["Ga", 0.5002, 0.8331, 0.5766], ["Ga", 0.4996, 0.3331, 0.5782], ["Ga", 0.666, 0.6656, 0.5783], ["Ga", 0.8333, 0.9997, 0.5772], ["Ga", 0.6676, 0.1665, 0.5781], ["Ga", 0.8329, 0.4992, 0.577], ["Ga", 0.9996, 0.8327, 0.577], ["Ga", 0.9996, 0.332, 0.5772], ["N", 0.0, 0.5, 0.5629], ["N", 0.1667, 0.8333, 0.5629], ["N", 0.0, 0.0, 0.5629], ["N", 0.1667, 0.3333, 0.5629], ["N", 0.3333, 0.6667, 0.5629], ["N", 0.3333, 0.1667, 0.5629], ["N", 0.5, 0.5, 0.5629], ["N", 0.6667, 0.8333, 0.5629], ["N", 0.5, 0.0, 0.5629], ["N", 0.6667, 0.3333, 0.5629], ["N", 0.8333, 0.6667, 0.5629], ["N", 0.8333, 0.1667, 0.5629], ["Ga", 0.0, 0.5, 0.5185], ["Ga", 0.1667, 0.8333, 0.5185], ["Ga", 0.0, 0.0, 0.5185], ["Ga", 0.1667, 0.3333, 0.5185], ["Ga", 0.3333, 0.6667, 0.5185], ["Ga", 0.3333, 0.1667, 0.5185], ["Ga", 0.5, 0.5, 0.5185], ["Ga", 0.6667, 0.8333, 0.5185], ["Ga", 0.5, 0.0, 0.5185], ["Ga", 0.6667, 0.3333, 0.5185], ["Ga", 0.8333, 0.6667, 0.5185], ["Ga", 0.8333, 0.1667, 0.5185], ["N", 0.1667, 0.6667, 0.504], ["N", 0.3333, 1.0, 0.504], ["N", 0.1667, 0.1667, 0.504], ["N", 0.3333, 0.5, 0.504], ["N", 0.5, 0.8333, 0.504], ["N", 0.5, 0.3333, 0.504], ["N", 0.6667, 0.6667, 0.504], ["N", 0.8333, 1.0, 0.504], ["N", 0.6667, 0.1667, 0.504], ["N", 0.8333, 0.5, 0.504], ["N", 0.0, 0.8333, 0.504], ["N", 1.0, 0.3333, 0.504], ["Ga", 0.1667, 0.6667, 0.4596], ["Ga", 0.3333, 1.0, 0.4596], ["Ga", 0.1667, 0.1667, 0.4596], ["Ga", 0.3333, 0.5, 0.4596], ["Ga", 0.5, 0.8333, 0.4596], ["Ga", 0.5, 0.3333, 0.4596], ["Ga", 0.6667, 0.6667, 0.4596], ["Ga", 0.8333, 1.0, 0.4596], ["Ga", 0.6667, 0.1667, 0.4596], ["Ga", 0.8333, 0.5, 0.4596], ["Ga", 0.0, 0.8333, 0.4596], ["Ga", 1.0, 0.3333, 0.4596], ["N", 0.0, 0.5, 0.4451], ["N", 0.1667, 0.8333, 0.4451], ["N", 0.0, 0.0, 0.4451], ["N", 0.1667, 0.3333, 0.4451], ["N", 0.3333, 0.6667, 0.4451], ["N", 0.3333, 0.1667, 0.4451], ["N", 0.5, 0.5, 0.4451], ["N", 0.6667, 0.8333, 0.4451], ["N", 0.5, 0.0, 0.4451], ["N", 0.6667, 0.3333, 0.4451], ["N", 0.8333, 0.6667, 0.4451], ["N", 0.8333, 0.1667, 0.4451], ["Ga", 0.0, 0.5, 0.4007], ["Ga", 0.1667, 0.8333, 0.4007], ["Ga", 0.0, 0.0, 0.4007], ["Ga", 0.1667, 0.3333, 0.4007], ["Ga", 0.3333, 0.6667, 0.4007], ["Ga", 0.3333, 0.1667, 0.4007], ["Ga", 0.5, 0.5, 0.4007], ["Ga", 0.6667, 0.8333, 0.4007], ["Ga", 0.5, 0.0, 0.4007], ["Ga", 0.6667, 0.3333, 0.4007], ["Ga", 0.8333, 0.6667, 0.4007], ["Ga", 0.8333, 0.1667, 0.4007], ["N", 0.1667, 0.6667, 0.3862], ["N", 0.3333, 1.0, 0.3862], ["N", 0.1667, 0.1667, 0.3862], ["N", 0.3333, 0.5, 0.3862], ["N", 0.5, 0.8333, 0.3862], ["N", 0.5, 0.3333, 0.3862], ["N", 0.6667, 0.6667, 0.3862], ["N", 0.8333, 1.0, 0.3862], ["N", 0.6667, 0.1667, 0.3862], ["N", 0.8333, 0.5, 0.3862], ["N", 0.0, 0.8333, 0.3862], ["N", 1.0, 0.3333, 0.3862], ["H", 0.3333, 1.0, 0.3631], ["H", 0.1667, 0.1667, 0.3631], ["H", 0.3333, 0.5, 0.3631], ["H", 0.5, 0.8333, 0.3631], ["H", 0.6667, 0.6667, 0.3631], ["H", 0.6667, 0.1667, 0.3631], ["H", 0.8333, 0.5, 0.3631], ["H", 0.0, 0.8333, 0.3631], ["H", 1.0, 0.3333, 0.3631], ["Ga", 0.9938, 0.5053, 0.0003], ["Ga", 0.1663, 0.8395, 0.0001], ["Ga", 0.0006, 0.0035, 0.9985], ["Ga", 0.1628, 0.3374, 0.9989], ["Ga", 0.3299, 0.6682, 0.0002], ["Ga", 0.3339, 0.1714, 0.0002], ["Ga", 0.4962, 0.5028, 0.0009], ["Ga", 0.6625, 0.8337, 0.998], ["Ga", 0.5022, 0.0075, 0.9986], ["Ga", 0.6666, 0.3431, 0.0029], ["Ga", 0.8304, 0.6736, 0.0049], ["Ga", 0.8307, 0.1677, 0.9987], ["N", 0.1638, 0.6706, 0.0137], ["N", 0.3357, 0.0042, 0.0143], ["N", 0.166, 0.1711, 0.0138], ["N", 0.3283, 0.5012, 0.015], ["N", 0.4978, 0.8377, 0.0132], ["N", 0.4965, 0.3374, 0.0154], ["N", 0.6604, 0.67, 0.0157], ["N", 0.8309, 0.0006, 0.0135], ["N", 0.668, 0.1732, 0.0142], ["N", 0.8331, 0.5067, 0.0165], ["N", 0.0015, 0.8397, 0.0155], ["N", 0.9936, 0.3369, 0.014], ["Ga", 0.1665, 0.6673, 0.0586], ["Ga", 0.3344, 0.0007, 0.0586], ["Ga", 0.1665, 0.1672, 0.0583], ["Ga", 0.3322, 0.4997, 0.0589], ["Ga", 0.5002, 0.8342, 0.0581], ["Ga", 0.4989, 0.3337, 0.0594], ["Ga", 0.6649, 0.6673, 0.0595], ["Ga", 0.8331, 0.9998, 0.058], ["Ga", 0.6673, 0.1669, 0.0587], ["Ga", 0.834, 0.5005, 0.0601], ["Ga", 0.0013, 0.8353, 0.0594], ["Ga", 0.9989, 0.3333, 0.0584], ["N", 0.0, 0.5, 0.0734], ["N", 0.1667, 0.8333, 0.0734], ["N", 0.0, 0.0, 0.0734], ["N", 0.1667, 0.3333, 0.0734], ["N", 0.3333, 0.6667, 0.0734], ["N", 0.3333, 0.1667, 0.0734], ["N", 0.5, 0.5, 0.0734], ["N", 0.6667, 0.8333, 0.0734], ["N", 0.5, 0.0, 0.0734], ["N", 0.6667, 0.3333, 0.0734], ["N", 0.8333, 0.6667, 0.0734], ["N", 0.8333, 0.1667, 0.0734], ["Ga", 0.0, 0.5, 0.1178], ["Ga", 0.1667, 0.8333, 0.1178], ["Ga", 0.0, 0.0, 0.1178], ["Ga", 0.1667, 0.3333, 0.1178], ["Ga", 0.3333, 0.6667, 0.1178], ["Ga", 0.3333, 0.1667, 0.1178], ["Ga", 0.5, 0.5, 0.1178], ["Ga", 0.6667, 0.8333, 0.1178], ["Ga", 0.5, 0.0, 0.1178], ["Ga", 0.6667, 0.3333, 0.1178], ["Ga", 0.8333, 0.6667, 0.1178], ["Ga", 0.8333, 0.1667, 0.1178], ["N", 0.1667, 0.6667, 0.1323], ["N", 0.3333, 1.0, 0.1323], ["N", 0.1667, 0.1667, 0.1323], ["N", 0.3333, 0.5, 0.1323], ["N", 0.5, 0.8333, 0.1323], ["N", 0.5, 0.3333, 0.1323], ["N", 0.6667, 0.6667, 0.1323], ["N", 0.8333, 1.0, 0.1323], ["N", 0.6667, 0.1667, 0.1323], ["N", 0.8333, 0.5, 0.1323], ["N", 0.0, 0.8333, 0.1323], ["N", 1.0, 0.3333, 0.1323], ["Ga", 0.1667, 0.6667, 0.1767], ["Ga", 0.3333, 1.0, 0.1767], ["Ga", 0.1667, 0.1667, 0.1767], ["Ga", 0.3333, 0.5, 0.1767], ["Ga", 0.5, 0.8333, 0.1767], ["Ga", 0.5, 0.3333, 0.1767], ["Ga", 0.6667, 0.6667, 0.1767], ["Ga", 0.8333, 1.0, 0.1767], ["Ga", 0.6667, 0.1667, 0.1767], ["Ga", 0.8333, 0.5, 0.1767], ["Ga", 0.0, 0.8333, 0.1767], ["Ga", 1.0, 0.3333, 0.1767], ["N", 0.0, 0.5, 0.1912], ["N", 0.1667, 0.8333, 0.1912], ["N", 0.0, 0.0, 0.1912], ["N", 0.1667, 0.3333, 0.1912], ["N", 0.3333, 0.6667, 0.1912], ["N", 0.3333, 0.1667, 0.1912], ["N", 0.5, 0.5, 0.1912], ["N", 0.6667, 0.8333, 0.1912], ["N", 0.5, 0.0, 0.1912], ["N", 0.6667, 0.3333, 0.1912], ["N", 0.8333, 0.6667, 0.1912], ["N", 0.8333, 0.1667, 0.1912], ["Ga", 0.0, 0.5, 0.2356], ["Ga", 0.1667, 0.8333, 0.2356], ["Ga", 0.0, 0.0, 0.2356], ["Ga", 0.1667, 0.3333, 0.2356], ["Ga", 0.3333, 0.6667, 0.2356], ["Ga", 0.3333, 0.1667, 0.2356], ["Ga", 0.5, 0.5, 0.2356], ["Ga", 0.6667, 0.8333, 0.2356], ["Ga", 0.5, 0.0, 0.2356], ["Ga", 0.6667, 0.3333, 0.2356], ["Ga", 0.8333, 0.6667, 0.2356], ["Ga", 0.8333, 0.1667, 0.2356], ["N", 0.1667, 0.6667, 0.2501], ["N", 0.3333, 1.0, 0.2501], ["N", 0.1667, 0.1667, 0.2501], ["N", 0.3333, 0.5, 0.2501], ["N", 0.5, 0.8333, 0.2501], ["N", 0.5, 0.3333, 0.2501], ["N", 0.6667, 0.6667, 0.2501], ["N", 0.8333, 1.0, 0.2501], ["N", 0.6667, 0.1667, 0.2501], ["N", 0.8333, 0.5, 0.2501], ["N", 0.0, 0.8333, 0.2501], ["N", 1.0, 0.3333, 0.2501], ["H", 0.3333, 1.0, 0.2733], ["H", 0.1667, 0.1667, 0.2733], ["H", 0.3333, 0.5, 0.2733], ["H", 0.5, 0.8333, 0.2733], ["H", 0.6667, 0.6667, 0.2733], ["H", 0.6667, 0.1667, 0.2733], ["H", 0.8333, 0.5, 0.2733], ["H", 0.0, 0.8333, 0.2733], ["H", 1.0, 0.3333, 0.2733], ["N", 0.9327, 0.9303, 0.6772], ["Ti", 0.3381, 0.998, 0.6986], ["O", 0.3057, 0.5502, 0.9051], ["N", 0.3107, 0.0835, 0.8043], ["O", 0.6689, 0.3831, 0.9619], ["O", 0.3123, 0.3553, 0.853], ["Hf", 0.9022, 0.4055, 0.7634], ["N", 0.1369, 0.6613, 0.9008], ["N", 0.8365, 0.9691, 0.9062], ["N", 0.1218, 0.3382, 0.9574], ["Hf", 0.0299, 0.738, 0.8746], ["N", 0.5982, 0.8771, 0.787], ["Ti", 0.8227, 0.3274, 0.8807], ["O", 0.2292, 0.9917, 0.7363], ["N", 0.2819, 0.8613, 0.858], ["Ti", 0.2149, 0.1477, 0.8303], ["Ti", 0.3878, 0.1069, 0.7599], ["O", 0.348, 0.6511, 0.6755], ["Hf", 0.6646, 0.9919, 0.9287], ["Ti", 0.4383, 0.9906, 0.8816], ["Ti", 0.004, 0.1857, 0.9349], ["O", 0.6127, 0.5733, 0.7392], ["O", 0.3653, 0.0533, 0.9105], ["N", 0.1701, 0.8733, 0.6764], ["O", 0.5821, 0.6741, 0.9019], ["O", 0.8569, 0.6362, 0.6777], ["N", 0.6414, 0.9315, 0.729], ["N", 0.7757, 0.4728, 0.7363], ["O", 0.6814, 0.3563, 0.6799], ["Ti", 0.4797, 0.8196, 0.7017], ["O", 0.9343, 0.508, 0.8664], ["O", 0.0792, 0.9166, 0.9009], ["O", 0.4711, 0.4697, 0.6834], ["N", 0.8424, 0.6863, 0.9061], ["O", 0.426, 0.2745, 0.7441], ["O", 0.0271, 0.8882, 0.7804], ["Ti", 0.1306, 0.3161, 0.8763], ["Ti", 0.0009, 0.022, 0.8801], ["Ti", 0.8259, 0.5478, 0.938], ["O", 0.562, 0.3701, 0.8023], ["O", 0.9802, 0.5347, 0.957], ["O", 0.6447, 0.8484, 0.6767], ["Hf", 0.565, 0.4, 0.7154], ["O", 0.4631, 0.8555, 0.901], ["Ti", 0.7105, 0.4928, 0.8225], ["N", 0.1292, 0.1801, 0.9024], ["O", 0.3734, 0.5219, 0.7964], ["O", 0.3055, 0.8065, 0.7201], ["Ti", 0.8022, 0.656, 0.7501], ["Ti", 0.2103, 0.3933, 0.7749], ["O", 0.4482, 0.7243, 0.8447], ["Ti", 0.6368, 0.0401, 0.7632], ["Ti", 0.7138, 0.7104, 0.8744], ["Ti", 0.857, 0.4631, 0.6971], ["O", 0.8839, 0.2852, 0.8403], ["O", 0.7655, 0.6632, 0.7908], ["Ti", 0.0346, 0.0491, 0.7651], ["Hf", 0.5441, 0.22, 0.9328], ["O", 0.8429, 0.6791, 0.8467], ["N", 0.747, 0.8618, 0.8459], ["Ti", 0.1727, 0.7753, 0.7477], ["Ti", 0.9961, 0.8139, 0.6924], ["O", 0.8237, 0.1382, 0.9553], ["Ti", 0.333, 0.5119, 0.702], ["Ti", 0.4924, 0.3623, 0.8699], ["Ti", 0.4725, 0.6428, 0.9368], ["Ti", 0.3842, 0.5381, 0.8358], ["Ti", 0.8409, 0.8409, 0.9361], ["N", 0.982, 0.1079, 0.7292], ["O", 0.7633, 0.391, 0.9125], ["O", 0.3176, 0.6501, 0.9579], ["O", 0.2712, 0.8437, 0.7831], ["N", 0.1946, 0.4045, 0.7334], ["O", 0.4927, 0.0698, 0.732], ["O", 0.5629, 0.0331, 0.8428], ["N", 0.6502, 0.8216, 0.9539], ["O", 0.3814, 0.1729, 0.857], ["O", 0.9038, 0.3366, 0.7206], ["Hf", 0.8894, 0.8434, 0.816], ["O", 0.4634, 0.9577, 0.6756], ["O", 0.9896, 0.7442, 0.731], ["O", 0.7978, 0.8201, 0.7357], ["O", 0.8493, 0.4636, 0.8039], ["O", 0.4833, 0.5198, 0.9591], ["O", 0.3527, 0.1677, 0.9581], ["O", 0.5006, 0.3523, 0.9087], ["O", 0.8942, 0.0157, 0.7938], ["O", 0.1957, 0.5185, 0.8501], ["O", 0.6372, 0.1362, 0.9003], ["O", 0.0084, 0.5015, 0.6753], ["Ti", 0.2107, 0.8835, 0.8193], ["O", 0.1713, 0.3476, 0.6773], ["Ti", 0.289, 0.691, 0.8799], ["Ti", 0.0154, 0.4962, 0.8292], ["N", 0.4469, 0.6658, 0.7282], ["O", 0.3814, 0.1642, 0.6796], ["O", 0.0728, 0.5903, 0.756], ["O", 0.548, 0.1228, 0.7839], ["N", 0.9919, 0.3288, 0.9024], ["Ti", 0.0307, 0.274, 0.7085], ["Hf", 0.5221, 0.1854, 0.824], ["Hf", 0.1319, 0.5081, 0.9327], ["O", 0.8195, 0.6814, 0.9632], ["O", 0.5687, 0.5492, 0.8492], ["O", 0.1743, 0.8752, 0.9585], ["N", 0.0088, 0.0032, 0.9548], ["N", 0.1525, 0.2103, 0.7902], ["N", 0.0804, 0.9474, 0.8417], ["Ti", 0.1915, 0.0136, 0.9363], ["O", 0.0722, 0.6855, 0.8269], ["N", 0.6551, 0.3525, 0.8544], ["Ti", 0.955, 0.2049, 0.8109], ["O", 0.8094, 0.189, 0.7765], ["Ti", 0.8219, 0.9733, 0.7019], ["Ti", 0.599, 0.886, 0.8297], ["Ti", 0.6088, 0.7668, 0.751], ["N", 0.0568, 0.3949, 0.795], ["N", 0.0384, 0.1671, 0.8477], ["O", 0.8699, 0.1439, 0.6788], ["O", 0.5459, 0.0492, 0.9569]]}, "structure_after_r2scan": {"lattice_angstrom": [[9.567, 5.524, 0.0], [-9.567, 5.524, 0.0], [0.0, 0.0, 44.091]], "sites_fractional": [["Ga", 0.9991, 0.4967, 0.6352], ["Ga", 0.1685, 0.838, 0.636], ["Ga", 0.9881, 0.9878, 0.6365], ["Ga", 0.1622, 0.3292, 0.6358], ["Ga", 0.3288, 0.6649, 0.6349], ["Ga", 0.3311, 0.1655, 0.6378], ["Ga", 0.4908, 0.4956, 0.6381], ["Ga", 0.6616, 0.8324, 0.6371], ["Ga", 0.4962, 0.9964, 0.6361], ["Ga", 0.6624, 0.3309, 0.636], ["Ga", 0.8315, 0.6582, 0.6363], ["Ga", 0.8352, 0.1606, 0.6373], ["N", 0.1639, 0.6674, 0.6219], ["N", 0.3349, 0.0035, 0.621], ["N", 0.1606, 0.159, 0.6235], ["N", 0.3292, 0.4974, 0.6216], ["N", 0.4953, 0.8305, 0.6212], ["N", 0.4968, 0.3333, 0.6224], ["N", 0.6625, 0.6622, 0.6246], ["N", 0.8269, 0.9946, 0.6206], ["N", 0.6669, 0.1643, 0.6239], ["N", 0.8295, 0.4929, 0.6209], ["N", 0.9961, 0.8258, 0.6209], ["N", 0.997, 0.3284, 0.6212], ["Ga", 0.1663, 0.6672, 0.5775], ["Ga", 0.3336, 0.0008, 0.5774], ["Ga", 0.1658, 0.1651, 0.5783], ["Ga", 0.3331, 0.4996, 0.5774], ["Ga", 0.4998, 0.8334, 0.5773], ["Ga", 0.4994, 0.3334, 0.5779], ["Ga", 0.6662, 0.6663, 0.5786], ["Ga", 0.8326, 0.9995, 0.5772], ["Ga", 0.6672, 0.1663, 0.5783], ["Ga", 0.833, 0.4993, 0.5772], ["Ga", 0.9995, 0.8324, 0.5773], ["Ga", 0.9994, 0.3323, 0.5774], ["N", 0.0, 0.5, 0.5629], ["N", 0.1667, 0.8333, 0.5629], ["N", 0.0, 0.0, 0.5629], ["N", 0.1667, 0.3333, 0.5629], ["N", 0.3333, 0.6667, 0.5629], ["N", 0.3333, 0.1667, 0.5629], ["N", 0.5, 0.5, 0.5629], ["N", 0.6667, 0.8333, 0.5629], ["N", 0.5, 0.0, 0.5629], ["N", 0.6667, 0.3333, 0.5629], ["N", 0.8333, 0.6667, 0.5629], ["N", 0.8333, 0.1667, 0.5629], ["Ga", 0.0, 0.5, 0.5185], ["Ga", 0.1667, 0.8333, 0.5185], ["Ga", 0.0, 0.0, 0.5185], ["Ga", 0.1667, 0.3333, 0.5185], ["Ga", 0.3333, 0.6667, 0.5185], ["Ga", 0.3333, 0.1667, 0.5185], ["Ga", 0.5, 0.5, 0.5185], ["Ga", 0.6667, 0.8333, 0.5185], ["Ga", 0.5, 0.0, 0.5185], ["Ga", 0.6667, 0.3333, 0.5185], ["Ga", 0.8333, 0.6667, 0.5185], ["Ga", 0.8333, 0.1667, 0.5185], ["N", 0.1667, 0.6667, 0.504], ["N", 0.3333, 1.0, 0.504], ["N", 0.1667, 0.1667, 0.504], ["N", 0.3333, 0.5, 0.504], ["N", 0.5, 0.8333, 0.504], ["N", 0.5, 0.3333, 0.504], ["N", 0.6667, 0.6667, 0.504], ["N", 0.8333, 1.0, 0.504], ["N", 0.6667, 0.1667, 0.504], ["N", 0.8333, 0.5, 0.504], ["N", 0.0, 0.8333, 0.504], ["N", 1.0, 0.3333, 0.504], ["Ga", 0.1667, 0.6667, 0.4596], ["Ga", 0.3333, 1.0, 0.4596], ["Ga", 0.1667, 0.1667, 0.4596], ["Ga", 0.3333, 0.5, 0.4596], ["Ga", 0.5, 0.8333, 0.4596], ["Ga", 0.5, 0.3333, 0.4596], ["Ga", 0.6667, 0.6667, 0.4596], ["Ga", 0.8333, 1.0, 0.4596], ["Ga", 0.6667, 0.1667, 0.4596], ["Ga", 0.8333, 0.5, 0.4596], ["Ga", 0.0, 0.8333, 0.4596], ["Ga", 1.0, 0.3333, 0.4596], ["N", 0.0, 0.5, 0.4451], ["N", 0.1667, 0.8333, 0.4451], ["N", 0.0, 0.0, 0.4451], ["N", 0.1667, 0.3333, 0.4451], ["N", 0.3333, 0.6667, 0.4451], ["N", 0.3333, 0.1667, 0.4451], ["N", 0.5, 0.5, 0.4451], ["N", 0.6667, 0.8333, 0.4451], ["N", 0.5, 0.0, 0.4451], ["N", 0.6667, 0.3333, 0.4451], ["N", 0.8333, 0.6667, 0.4451], ["N", 0.8333, 0.1667, 0.4451], ["Ga", 0.0, 0.5, 0.4007], ["Ga", 0.1667, 0.8333, 0.4007], ["Ga", 0.0, 0.0, 0.4007], ["Ga", 0.1667, 0.3333, 0.4007], ["Ga", 0.3333, 0.6667, 0.4007], ["Ga", 0.3333, 0.1667, 0.4007], ["Ga", 0.5, 0.5, 0.4007], ["Ga", 0.6667, 0.8333, 0.4007], ["Ga", 0.5, 0.0, 0.4007], ["Ga", 0.6667, 0.3333, 0.4007], ["Ga", 0.8333, 0.6667, 0.4007], ["Ga", 0.8333, 0.1667, 0.4007], ["N", 0.1667, 0.6667, 0.3862], ["N", 0.3333, 1.0, 0.3862], ["N", 0.1667, 0.1667, 0.3862], ["N", 0.3333, 0.5, 0.3862], ["N", 0.5, 0.8333, 0.3862], ["N", 0.5, 0.3333, 0.3862], ["N", 0.6667, 0.6667, 0.3862], ["N", 0.8333, 1.0, 0.3862], ["N", 0.6667, 0.1667, 0.3862], ["N", 0.8333, 0.5, 0.3862], ["N", 0.0, 0.8333, 0.3862], ["N", 1.0, 0.3333, 0.3862], ["H", 0.3333, 1.0, 0.3631], ["H", 0.1667, 0.1667, 0.3631], ["H", 0.3333, 0.5, 0.3631], ["H", 0.5, 0.8333, 0.3631], ["H", 0.6667, 0.6667, 0.3631], ["H", 0.6667, 0.1667, 0.3631], ["H", 0.8333, 0.5, 0.3631], ["H", 0.0, 0.8333, 0.3631], ["H", 1.0, 0.3333, 0.3631], ["Ga", 0.9977, 0.5035, 0.0], ["Ga", 0.1715, 0.8377, 0.0009], ["Ga", 0.0079, 0.0032, 0.9978], ["Ga", 0.1681, 0.3361, 0.9982], ["Ga", 0.3335, 0.667, 0.0002], ["Ga", 0.3389, 0.1704, 0.0], ["Ga", 0.4996, 0.5017, 0.0006], ["Ga", 0.6627, 0.8307, 0.998], ["Ga", 0.5074, 0.0068, 0.9981], ["Ga", 0.6699, 0.3415, 0.0025], ["Ga", 0.835, 0.6738, 0.003], ["Ga", 0.8362, 0.1647, 0.9978], ["N", 0.1665, 0.668, 0.0141], ["N", 0.3406, 0.0039, 0.0144], ["N", 0.1713, 0.1709, 0.0138], ["N", 0.3322, 0.5002, 0.015], ["N", 0.4992, 0.8371, 0.0138], ["N", 0.5008, 0.3367, 0.0153], ["N", 0.6654, 0.6685, 0.0152], ["N", 0.8354, 0.9978, 0.0129], ["N", 0.6738, 0.173, 0.0138], ["N", 0.8367, 0.5068, 0.0157], ["N", 0.0056, 0.8386, 0.0151], ["N", 0.9981, 0.3351, 0.0133], ["Ga", 0.1668, 0.6668, 0.0587], ["Ga", 0.3352, 0.0008, 0.0586], ["Ga", 0.1671, 0.1673, 0.0582], ["Ga", 0.3326, 0.4994, 0.0588], ["Ga", 0.5001, 0.8342, 0.0582], ["Ga", 0.4993, 0.3337, 0.0593], ["Ga", 0.6658, 0.6672, 0.0591], ["Ga", 0.8337, 0.9993, 0.0577], ["Ga", 0.668, 0.1668, 0.0584], ["Ga", 0.8343, 0.5009, 0.0596], ["Ga", 0.0013, 0.8351, 0.0591], ["Ga", 0.9994, 0.333, 0.058], ["N", 0.0, 0.5, 0.0734], ["N", 0.1667, 0.8333, 0.0734], ["N", 0.0, 0.0, 0.0734], ["N", 0.1667, 0.3333, 0.0734], ["N", 0.3333, 0.6667, 0.0734], ["N", 0.3333, 0.1667, 0.0734], ["N", 0.5, 0.5, 0.0734], ["N", 0.6667, 0.8333, 0.0734], ["N", 0.5, 0.0, 0.0734], ["N", 0.6667, 0.3333, 0.0734], ["N", 0.8333, 0.6667, 0.0734], ["N", 0.8333, 0.1667, 0.0734], ["Ga", 0.0, 0.5, 0.1178], ["Ga", 0.1667, 0.8333, 0.1178], ["Ga", 0.0, 0.0, 0.1178], ["Ga", 0.1667, 0.3333, 0.1178], ["Ga", 0.3333, 0.6667, 0.1178], ["Ga", 0.3333, 0.1667, 0.1178], ["Ga", 0.5, 0.5, 0.1178], ["Ga", 0.6667, 0.8333, 0.1178], ["Ga", 0.5, 0.0, 0.1178], ["Ga", 0.6667, 0.3333, 0.1178], ["Ga", 0.8333, 0.6667, 0.1178], ["Ga", 0.8333, 0.1667, 0.1178], ["N", 0.1667, 0.6667, 0.1323], ["N", 0.3333, 1.0, 0.1323], ["N", 0.1667, 0.1667, 0.1323], ["N", 0.3333, 0.5, 0.1323], ["N", 0.5, 0.8333, 0.1323], ["N", 0.5, 0.3333, 0.1323], ["N", 0.6667, 0.6667, 0.1323], ["N", 0.8333, 1.0, 0.1323], ["N", 0.6667, 0.1667, 0.1323], ["N", 0.8333, 0.5, 0.1323], ["N", 0.0, 0.8333, 0.1323], ["N", 1.0, 0.3333, 0.1323], ["Ga", 0.1667, 0.6667, 0.1767], ["Ga", 0.3333, 1.0, 0.1767], ["Ga", 0.1667, 0.1667, 0.1767], ["Ga", 0.3333, 0.5, 0.1767], ["Ga", 0.5, 0.8333, 0.1767], ["Ga", 0.5, 0.3333, 0.1767], ["Ga", 0.6667, 0.6667, 0.1767], ["Ga", 0.8333, 1.0, 0.1767], ["Ga", 0.6667, 0.1667, 0.1767], ["Ga", 0.8333, 0.5, 0.1767], ["Ga", 0.0, 0.8333, 0.1767], ["Ga", 1.0, 0.3333, 0.1767], ["N", 0.0, 0.5, 0.1912], ["N", 0.1667, 0.8333, 0.1912], ["N", 0.0, 0.0, 0.1912], ["N", 0.1667, 0.3333, 0.1912], ["N", 0.3333, 0.6667, 0.1912], ["N", 0.3333, 0.1667, 0.1912], ["N", 0.5, 0.5, 0.1912], ["N", 0.6667, 0.8333, 0.1912], ["N", 0.5, 0.0, 0.1912], ["N", 0.6667, 0.3333, 0.1912], ["N", 0.8333, 0.6667, 0.1912], ["N", 0.8333, 0.1667, 0.1912], ["Ga", 0.0, 0.5, 0.2356], ["Ga", 0.1667, 0.8333, 0.2356], ["Ga", 0.0, 0.0, 0.2356], ["Ga", 0.1667, 0.3333, 0.2356], ["Ga", 0.3333, 0.6667, 0.2356], ["Ga", 0.3333, 0.1667, 0.2356], ["Ga", 0.5, 0.5, 0.2356], ["Ga", 0.6667, 0.8333, 0.2356], ["Ga", 0.5, 0.0, 0.2356], ["Ga", 0.6667, 0.3333, 0.2356], ["Ga", 0.8333, 0.6667, 0.2356], ["Ga", 0.8333, 0.1667, 0.2356], ["N", 0.1667, 0.6667, 0.2501], ["N", 0.3333, 1.0, 0.2501], ["N", 0.1667, 0.1667, 0.2501], ["N", 0.3333, 0.5, 0.2501], ["N", 0.5, 0.8333, 0.2501], ["N", 0.5, 0.3333, 0.2501], ["N", 0.6667, 0.6667, 0.2501], ["N", 0.8333, 1.0, 0.2501], ["N", 0.6667, 0.1667, 0.2501], ["N", 0.8333, 0.5, 0.2501], ["N", 0.0, 0.8333, 0.2501], ["N", 1.0, 0.3333, 0.2501], ["H", 0.3333, 1.0, 0.2733], ["H", 0.1667, 0.1667, 0.2733], ["H", 0.3333, 0.5, 0.2733], ["H", 0.5, 0.8333, 0.2733], ["H", 0.6667, 0.6667, 0.2733], ["H", 0.6667, 0.1667, 0.2733], ["H", 0.8333, 0.5, 0.2733], ["H", 0.0, 0.8333, 0.2733], ["H", 1.0, 0.3333, 0.2733], ["N", 0.9173, 0.9152, 0.6757], ["Ti", 0.3373, 0.0125, 0.7], ["O", 0.3199, 0.5533, 0.9056], ["N", 0.316, 0.0795, 0.8035], ["O", 0.6734, 0.38, 0.9614], ["O", 0.3114, 0.3312, 0.8508], ["Hf", 0.9546, 0.4203, 0.7603], ["N", 0.1467, 0.6512, 0.8995], ["N", 0.8443, 0.9478, 0.9079], ["N", 0.1344, 0.3285, 0.956], ["Hf", 0.0293, 0.7144, 0.8742], ["N", 0.6193, 0.8615, 0.7897], ["Ti", 0.8442, 0.3119, 0.8816], ["O", 0.2305, 0.0236, 0.7414], ["N", 0.3041, 0.8546, 0.857], ["Ti", 0.2239, 0.1216, 0.8336], ["Ti", 0.3941, 0.1692, 0.7617], ["O", 0.3292, 0.6625, 0.6774], ["Hf", 0.6762, 0.9779, 0.9294], ["Ti", 0.4543, 0.9802, 0.8812], ["Ti", 0.0197, 0.176, 0.9335], ["O", 0.6149, 0.5498, 0.7317], ["O", 0.3774, 0.042, 0.9107], ["N", 0.1755, 0.8875, 0.6776], ["O", 0.5943, 0.6591, 0.9017], ["O", 0.8646, 0.6304, 0.6776], ["N", 0.6315, 0.9322, 0.7324], ["N", 0.8203, 0.4851, 0.7372], ["O", 0.6665, 0.3532, 0.679], ["Ti", 0.4712, 0.8289, 0.7051], ["O", 0.9372, 0.49, 0.866], ["O", 0.0658, 0.8963, 0.9042], ["O", 0.45, 0.4721, 0.6808], ["N", 0.8484, 0.6577, 0.9035], ["O", 0.3791, 0.3155, 0.7453], ["O", 0.0639, 0.8526, 0.7848], ["Ti", 0.112, 0.2947, 0.8691], ["Ti", 0.9918, 0.0008, 0.876], ["Ti", 0.8293, 0.5309, 0.9374], ["O", 0.572, 0.334, 0.7936], ["O", 0.9851, 0.5225, 0.9565], ["O", 0.6351, 0.8552, 0.6778], ["Hf", 0.5132, 0.3606, 0.7086], ["O", 0.4773, 0.8459, 0.9004], ["Ti", 0.7188, 0.4681, 0.8168], ["N", 0.1203, 0.1656, 0.8965], ["O", 0.3871, 0.5108, 0.7945], ["O", 0.3339, 0.8633, 0.7256], ["Ti", 0.7923, 0.6354, 0.7452], ["Ti", 0.2317, 0.3833, 0.7698], ["O", 0.462, 0.707, 0.8446], ["Ti", 0.6576, 0.0303, 0.7692], ["Ti", 0.7147, 0.6817, 0.8728], ["Ti", 0.8423, 0.4365, 0.6981], ["O", 0.9273, 0.2805, 0.8435], ["O", 0.7652, 0.6464, 0.7868], ["Ti", 0.0564, 0.0315, 0.7582], ["Hf", 0.5617, 0.2138, 0.931], ["O", 0.8424, 0.6499, 0.843], ["N", 0.7704, 0.8484, 0.8474], ["Ti", 0.1767, 0.8027, 0.7542], ["Ti", 0.992, 0.8085, 0.6917], ["O", 0.839, 0.126, 0.9552], ["Ti", 0.3155, 0.5186, 0.7015], ["Ti", 0.4968, 0.3436, 0.8669], ["Ti", 0.4813, 0.6383, 0.9366], ["Ti", 0.3892, 0.5194, 0.834], ["Ti", 0.902, 0.8402, 0.9307], ["N", 0.9878, 0.0972, 0.7271], ["O", 0.7702, 0.3724, 0.9129], ["O", 0.3151, 0.6377, 0.9587], ["O", 0.2903, 0.8272, 0.7866], ["N", 0.1672, 0.4136, 0.7326], ["O", 0.4941, 0.1778, 0.7271], ["O", 0.5836, 0.0212, 0.8412], ["N", 0.623, 0.8101, 0.9557], ["O", 0.3927, 0.1511, 0.8566], ["O", 0.8841, 0.3069, 0.7218], ["Hf", 0.9026, 0.8185, 0.8133], ["O", 0.466, 0.9792, 0.6779], ["O", 0.9936, 0.7783, 0.732], ["O", 0.7797, 0.8107, 0.7322], ["O", 0.8709, 0.4477, 0.8018], ["O", 0.4867, 0.5115, 0.9592], ["O", 0.3654, 0.16, 0.9583], ["O", 0.5122, 0.3385, 0.9057], ["O", 0.9157, 0.9836, 0.7887], ["O", 0.2075, 0.5015, 0.8505], ["O", 0.6497, 0.1244, 0.8989], ["O", 0.9964, 0.4761, 0.6763], ["Ti", 0.2142, 0.8593, 0.8194], ["O", 0.1674, 0.3431, 0.6774], ["Ti", 0.3004, 0.6797, 0.8788], ["Ti", 0.0241, 0.4737, 0.8285], ["N", 0.4402, 0.664, 0.7282], ["O", 0.3661, 0.1832, 0.6796], ["O", 0.0963, 0.6182, 0.7536], ["O", 0.5379, 0.0916, 0.7782], ["N", 0.9981, 0.3185, 0.9024], ["Ti", 0.0209, 0.2615, 0.7068], ["Hf", 0.5266, 0.1589, 0.8207], ["Hf", 0.1444, 0.5041, 0.9324], ["O", 0.8396, 0.6859, 0.961], ["O", 0.5678, 0.5276, 0.8465], ["O", 0.1883, 0.8636, 0.9591], ["N", 0.0423, 0.011, 0.9545], ["N", 0.1522, 0.1946, 0.7832], ["N", 0.0861, 0.9239, 0.8445], ["Ti", 0.215, 0.0056, 0.9372], ["O", 0.0867, 0.6688, 0.8294], ["N", 0.6557, 0.337, 0.8487], ["Ti", 0.9838, 0.1847, 0.8039], ["O", 0.8313, 0.1779, 0.7809], ["Ti", 0.8126, 0.9602, 0.7015], ["Ti", 0.6167, 0.8697, 0.8318], ["Ti", 0.6058, 0.7594, 0.751], ["N", 0.0871, 0.3922, 0.7942], ["N", 0.0409, 0.1371, 0.8418], ["O", 0.8659, 0.1379, 0.6783], ["O", 0.5618, 0.0515, 0.9569]]}, "definitions": "The barrier for holes is the channel's valence edge less the insulator's, and that for electrons is the insulator's conduction edge less the channel's. By our own rule, the glass's valence edge passes over one filled level for every 20 anions, which in oxides usually puts it 0.2 to 0.7 eV under the highest, and with nitrogen can put it further. Its conduction edge passes over up to as many empty levels that are spread over fewer than ten atoms.", "run_times": ["r²SCAN and HSE06 on the channel's crystal (4 atoms): 11 s on 16 vCPUs (Intel Xeon).", "melt, quench and vibrations of the glass with PET-MAD, 6 runs (107 atoms): 1,884 to 1,922 s each on 4 vCPUs (AMD EPYC).", "r²SCAN relaxation of the glass in the DFT code, with no result: 953 s on 16 vCPUs (Intel Xeon).", "r²SCAN relaxation of the glass in the DFT code, 5 runs (107 atoms): 453 to 634 s each on 16 vCPUs (Intel Xeon).", "levels of the glass in the DFT code, once with HSE06 and twice with dielectric-dependent PBE0, 5 runs (107 atoms): 403 to 906 s each on 16 vCPUs (AMD EPYC, Intel Xeon).", "melt and quench of the insulator on the channel with PET-MAD, 10 runs (288 atoms): 528 to 2,884 s each on 16 vCPUs (AMD EPYC, Intel Xeon).", "r²SCAN relaxation of the stack in the DFT code, 10 runs (378 atoms): 586 to 856 s each on 16 vCPUs (Intel Xeon)."]}